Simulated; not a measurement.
{"formula": "Zr4CuP", "space_group": "P4/mcc", "property": "surface energy and work function", "of": {"face": "(0 0 1)", "termination": "half a plane of CuP, with 4 Zr at 1.34 Å beneath it as cut"}, "method": {"name": "r²SCAN on a slab", "program": "dft", "known_error": "In our r²SCAN tests, work functions were 0.2 eV too low on average and up to 0.7 (37 faces of 16 crystals), and five elements' mean surface energies within 21% of measurement; compounds' are untested."}, "notes": ["The surface stress is rough: in our test on one face of a metal, it went from 0.8 to 1.9 N/m with the mesh and the thickness.", "The cut leaves half of one plane on each side, and a face that ends in a whole plane can have very different values.", "The slab is bare and stoichiometric. A learned potential (PET-OMat) chose its cut and starting positions, from which r²SCAN relaxed it. A reconstruction may have been missed, and no other thickness was tried."], "structure": {"cell": {"a": 6.499, "c": 5.355}, "sites": [["Zr", "8m", 0.1599, 0.3465, 0], ["Cu", "2a", 0, 0, 0.25], ["P", "2c", 0.5, 0.5, 0.25]], "relaxed_in": "r²SCAN", "starting_structure": "a calculated one from the Materials Project", "slab": {"atoms": 48, "thickness_A": 10.7, "surface_cell": {"a": 9.19, "b": 9.19, "gamma": 90.0}}}, "values": {"surface_energy_J_per_m2": 1.76, "work_function_eV": 4.11, "tensile_surface_stress_averaged_over_directions_N_per_m": 1.3, "outer_atoms_move_out_from_slab_middle_A": {"Cu": 0.01, "P": -0.32}}, "ground_state": {"method": "r²SCAN", "program": "dft", "energy_above_hull_meV_per_atom": 65, "magnetic_order": "none"}, "notes_on_the_results": {"notes": ["The cut breaks 28.4 Zr–Zr (3.18 to 3.39 Å), 9.5 Zr–Cu (2.82 Å), 9.5 Zr–P (2.77 Å), 2.4 Cu–Cu (2.68 Å) and 2.4 P–P (2.68 Å) bonds per nm², for the two new faces together.", "Another cut of this face gives 1.8 J/m², as the mean of its two sides."]}, "run_times": {"this_property": ["The learned potential PET-OMat, first guess at the structure, which DFT may not use (12 atoms): 7 s on 4 vCPUs (Intel Xeon).", "The learned potential PET-OMat, screening and relaxations of candidate slabs, 4 runs (at most 112 atoms): from 37 s (1 face) to 3.1 min (13 faces) on 16 vCPUs, summing to 5.5 min.", "r²SCAN relaxation in a fixed cell, 5 runs (cell with vacuum): from 29 s (24 atoms, 36 k-points, 5 steps) to 92 s (36 atoms, 30 k-points, 6 steps) on 16 vCPUs (AMD EPYC), summing to 4.7 min.", "r²SCAN single point, 6 runs: from 22 s (24 atoms, 99 k-points, cell with vacuum) to 86 s (48 atoms, 36 k-points, cell with vacuum) on 16 vCPUs (AMD EPYC), summing to 5.0 min.", "r²SCAN single point, 4 runs: from 25 s (12 atoms, 1,053 k-points) to 89 s (24 atoms, 468 k-points) on 4 vCPUs, summing to 3.4 min.", "Together these used 4.3 vCPU-hours.", "These runs were for 5 cuts of its faces together."]}}